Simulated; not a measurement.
{"formula": "NbCoCuGa", "space_group": "F-43m", "property": "Bader charges", "method": {"name": "r²SCAN, with Bader's analysis of the density", "program": "our DFT code", "known_error": "In our tests on over 100 crystals, our DFT code's and VASP's mean charges of an element differed by 0.01 e in the median, and by about 0.3 e at most, in perchlorates, where our DFT code's match a calculation with all the electrons."}, "notes": ["A Bader charge is not an oxidation state: in a salt it's usually smaller, and in an alloy it also counts how the atoms share the space.", "Our own script averages the atoms' charges, and gives any maximum of the density on a bond between two like atoms of a non-metal or metalloid to those atoms.", "The remaining notes are on the crystal's structure and ground state.", "r²SCAN puts the magnetic metals Cr, Fe and Co too low in energy beside many of their compounds, so one that has been made can seem unstable, most of all where that element is among its competing phases.", "r²SCAN can choose the wrong magnetic order, or give one to a crystal that really has none."], "caution": "The crystal's structure or ground state is in some doubt; see the notes after the results.", "structure": {"cell": {"a": 5.97}, "sites": [["Nb", "4a", 0, 0, 0], ["Co", "4c", 0.25, 0.25, 0.25], ["Cu", "4d", 0.75, 0.75, 0.75], ["Ga", "4b", 0.5, 0.5, 0.5]], "relaxed_in": "r²SCAN", "starting_structure": "a calculated one from the Open Quantum Materials Database"}, "values": {"mean_charges_e": {"Nb": 1.06, "Co": -0.67, "Cu": -0.36, "Ga": -0.03}, "mean_basin_volumes_Å3": {"Nb": 13.6, "Co": 13.7, "Cu": 12.4, "Ga": 13.6}}, "ground_state": {"method": "r²SCAN", "program": "our DFT code", "energy_above_hull_meV_per_atom": 135, "magnetic_order": "antiferromagnetic"}, "notes_on_the_results": {"notes": ["The remaining notes are on the crystal's structure and ground state.", "In its magnetic order, a distortion shifts atoms by up to 0.01 Å, which is averaged out in the structure that is given.", "Calculated moments can open a gap as narrow as this crystal's in one that is really a metal, as r²SCAN's do in TaSe₂, though a real gap may also be wider."]}, "run_times": {"this_property": ["Our DFT code, r²SCAN single point with Bader charges (8 atoms, 392 k-points, spin-polarised): 1.7 min on 4 vCPUs (Intel Xeon)."]}}